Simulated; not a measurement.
{"formula": "SrCaZnSi3", "space_group": "Fmmm", "property": "relaxed structure and formation energy", "method": {"name": "r²SCAN", "program": "dft", "known_error": "On alloys and other crystals with few anions or none in our tests, it missed measured formation enthalpies by 0.05 eV per atom and volumes by 1.5% on average. Its competing phases and elements may have used any of our builds. Put on one zero, their energies agreed within 0.13 meV per atom in nine of ten, but about one magnetic run in fifty ended in another state."}, "notes": ["A learned potential took the relaxation's first steps, and DFT finished it. No distortion of lower symmetry was looked for, except any that an order of spins or orbitals brings, so the crystal may be unstable against one.", "The hull is built from a list of measured and predicted phases of these elements, in the same method. Most of those were relaxed by a learned potential and then loosely by DFT, which in a few left the potential's cell as it was.", "The states at the Fermi level are averaged over about 0.1 eV.", "A label such as Si1 counts that element's sites, in the structure's order.", "The formation energy is relative to fcc Sr (ferromagnetic in r²SCAN, unlike the real metal; the moments lower that metal by about 8 meV per Sr atom), fcc Ca, hcp Zn and diamond Si.", "Our list of phases has no other structure of this formula, so none was compared."], "structure": {"cell": {"a": 8.189, "b": 9.114, "c": 14.128}, "sites": [["Sr", "8h", 0, 0.2459, 0], ["Ca", "8f", 0.25, 0.25, 0.25], ["Zn", "8i", 0, 0, 0.3328], ["Si", "8i", 0, 0, 0.1672], ["Si", "16n", 0.2498, 0, 0.4158]], "relaxed_in": "r²SCAN", "before_relaxation": {"source": "a guess, made by putting other elements into another crystal's structure, and relaxing or resizing it with learned potentials", "space_group": "Fmmm", "cell": {"a": 8.142, "b": 9.157, "c": 14.057}, "sites": [["Sr", "8h", 0, 0.2466, 0], ["Ca", "8f", 0.25, 0.25, 0.25], ["Zn", "8i", 0, 0, 0.3332], ["Si", "8i", 0, 0, 0.1687], ["Si", "16n", 0.2499, 0, 0.4154]]}}, "values": {"formation_energy_eV_per_atom": -0.496, "energy_above_hull_meV_per_atom": 6, "cohesive_energy_eV_per_atom": 3.72, "band_gap_eV": 0.0, "states_at_fermi_level_per_eV_per_atom": 0.37, "unenhanced_sommerfeld_coefficient_mJ_per_K2_per_mol_of_atoms": 0.88, "density_g_per_cm3": 3.49, "volume_Å3_per_atom": 21.97, "magnetic_order": "none", "dimensions_of_bonding": 3, "is_polar": false, "nearest_neighbours_Å": {"Zn–Si": 2.34, "Sr–Si": 3.26, "Ca–Si": 3.27}, "neighbours": {"Sr": "10 Si (6 at 3.26 and 4 at 3.31 Å) and 2 Zn at 3.31 Å", "Ca": "8 Si (4 at 3.27 and 4 at 3.28 Å) and 4 Zn at 3.28 Å", "Zn": "3 Si (1 at 2.34 and 2 at 2.36 Å), 4 Ca at 3.28 Å and 2 Sr at 3.31 Å", "Si1": "1 Zn at 2.34 Å, 2 Si at 2.36 Å, 2 Sr at 3.26 Å and 4 Ca at 3.28 Å", "Si2": "1 Zn at 2.36 Å, 2 Si at 2.36 and 2.38 Å, 4 Sr (2 at 3.26 and 2 at 3.31 Å) and 2 Ca at 3.27 Å"}, "lowest_mixture_of_other_formulas": [{"formula": "Ca2ZnSi3", "space_group": "Fmmm", "share_of_atoms": 0.5, "formation_energy_eV_per_atom": -0.498, "structure_is_by_analogy": true}, {"formula": "Sr2ZnSi3", "space_group": "Fmmm", "share_of_atoms": 0.5, "formation_energy_eV_per_atom": -0.507, "structure_is_from": "Alexandria"}], "energy_above_that_mixture_meV_per_atom": 6}, "notes_on_the_results": {"notes": ["The relaxed crystal is itself among the listed phases, one built by analogy with a form of SrCaCuSi₃.", "No moments survive from a start with parallel spins."]}, "run_times": {"relaxation_and_ground_state": ["The learned potential PET-MAD, first guess at the structure, which DFT may not use (12 atoms): 12 s on 4 vCPUs (AMD EPYC).", "r²SCAN single point, 3 runs (12 atoms): from 12 s (147 k-points, light settings) to 19 s (45 k-points, spin-polarised) on 4 vCPUs (AMD EPYC), summing to 48 s.", "r²SCAN single point (12 atoms, 360 k-points): 11 s on 16 vCPUs (AMD EPYC).", "r²SCAN relaxation (12 atoms, 144 k-points, 5 steps): 9 s on 16 vCPUs (AMD EPYC).", "r²SCAN single point with band energies (12 atoms, 189 k-points, bands at 160 k-points): 18 s on 16 vCPUs (AMD EPYC).", "Together these used 14 vCPU-minutes."]}}